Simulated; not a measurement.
{"formula": "La2HfO5", "space_group": "Pnma", "property": "surface energy and band edges", "of": {"face": "(2 1 0)", "termination": "3 O, with 2 O at 0.17 Å beneath it as cut"}, "method": {"name": "r²SCAN on a slab, with HSE06 for the band edges that are marked so", "program": "dft", "known_error": "In our tests on ten faces, ionisation energies were on average 0.4 eV off in HSE06 and 0.8 in r²SCAN, and up to 1.1 and 1.7 too low (MgO), and seven faces' affinities 0.3 and 0.4 eV off on average, and up to 0.9 and 1.2; the surface energy is untested."}, "notes": ["The band edges are the crystal's own, and leave out the face's states in the gap.", "The cut breaks 9.8 La–O (2.43 to 2.51 Å) and 2.5 Hf–O (2.07 Å) bonds per nm², for the two new faces together.", "The slab is bare and stoichiometric. A learned potential (PET-OMat) chose its cut and starting positions, from which r²SCAN relaxed it, with its middle held. A reconstruction may have been missed.", "The values leave out spin–orbit coupling.", "The remaining notes are on the crystal's structure and ground state.", "The gap in r²SCAN is typically 20 to 30% too narrow, by our tests."], "structure": {"cell": {"a": 11.179, "b": 3.945, "c": 11.897}, "sites": [["La", "4c", 0.1101, 0.25, 0.2212], ["La", "4c", 0.1324, 0.25, 0.5629], ["Hf", "4c", 0.179, 0.25, 0.8821], ["O", "4c", 0.0118, 0.25, 0.8403], ["O", "4c", 0.2304, 0.25, 0.046], ["O", "4c", 0.2642, 0.25, 0.3857], ["O", "4c", 0.2632, 0.25, 0.7327], ["O", "4c", 0.4966, 0.25, 0.1023]], "relaxed_in": "r²SCAN", "starting_structure": "a calculated one from the Materials Project", "slab": {"atoms": 192, "thickness_A": 19.3, "surface_cell": {"a": 11.9, "b": 13.68, "gamma": 90.0}}}, "values": {"surface_energy_J_per_m2": 0.85, "ionisation_energy_eV": 6.14, "electron_affinity_eV": 1.55, "ionisation_energy_hse06_eV": 6.83, "electron_affinity_hse06_eV": 1.26, "gap_at_face_eV": 4.21, "filled_surface_states_above_valence_top_eV": 0.2, "empty_surface_states_below_conduction_bottom_eV": 0.19, "tensile_surface_stress_averaged_over_directions_N_per_m": 1.5, "outer_atoms_move_out_from_slab_middle_A": {"O": {"least": -0.4, "greatest": 0.13}}}, "ground_state": {"method": "r²SCAN", "program": "dft", "energy_above_hull_meV_per_atom": 30, "magnetic_order": "none"}, "run_times": {"this_property": ["The learned potential PET-OMat, first guess at the structure, which DFT may not use (32 atoms): 12 s on 4 vCPUs (AMD EPYC).", "The learned potential PET-OMat, screening and relaxations of candidate slabs, 4 runs: from 2.2 min (at most 128 atoms, 1 face) to 13 min (at most 128 atoms, 14 faces) on 16 vCPUs, summing to 24 min.", "r²SCAN relaxation in a fixed cell, 7 runs (cell with vacuum): from 24 s (64 atoms, 5 k-points, 6 steps) to 5.2 min (192 atoms, 4 k-points, 6 steps) on 16 vCPUs, summing to 12 min.", "r²SCAN relaxation in a fixed cell (64 atoms, 5 k-points, cell with vacuum, 7 steps): 93 s on 4 vCPUs (Intel Xeon 6975P-C).", "r²SCAN single point, 2 runs (cell with vacuum): 3 s (64 atoms, 12 k-points) and 5 s (128 atoms, 4 k-points) on one H100 GPU.", "r²SCAN single point, 5 runs (32 atoms): from 25 s (32 k-points) to 91 s (12 k-points, cell with vacuum) on 4 vCPUs (Intel Xeon), summing to 4.7 min.", "r²SCAN single point, 7 runs (cell with vacuum): from 22 s (64 atoms, 4 k-points) to 3.4 min (192 atoms, 4 k-points) on 16 vCPUs (Intel Xeon), summing to 11 min.", "r²SCAN single point with band energies, 4 runs (cell with vacuum): from 39 s (64 atoms, 12 k-points, bands at 21 k-points) to 5.2 min (192 atoms, 4 k-points, bands at 12 k-points) on 16 vCPUs, summing to 11 min.", "r²SCAN single point with band energies (32 atoms, 12 k-points, bands at 1 k-point): 22 s on 4 vCPUs (Intel Xeon).", "HSE06 single point with band energies (32 atoms, 12 k-points, bands at 3 k-points): 46 s on 16 vCPUs (AMD EPYC).", "HSE06 single point, 3 runs (cell with vacuum): from 78 s (32 atoms, 8 k-points) to 7.4 min (128 atoms, 2 k-points) on 16 vCPUs (Intel Xeon), summing to 12 min.", "Together these used 19 vCPU-hours and 8 s of an H100.", "These runs were for 4 cuts of its faces together."]}}